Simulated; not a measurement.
{"formula": "Sc2Cu2Sb", "space_group": "P4/mbm", "property": "relaxed structure and formation energy", "method": {"name": "r²SCAN", "program": "dft", "known_error": "On compounds other than oxides and halides in our tests, it missed measured formation enthalpies by 0.06 eV per atom and volumes by 1.6% on average. Its competing phases and elements may have used any of our builds. Put on one zero, their energies agreed within 0.13 meV per atom in nine of ten, but about one magnetic run in fifty ended in another state."}, "notes": ["A learned potential took the relaxation's first steps, and DFT finished it. No distortion of lower symmetry was looked for, except any that an order of spins or orbitals brings, so the crystal may be unstable against one.", "The values with spin–orbit coupling rest on a further run, with no atom moved. All the others leave it out.", "The hull is built from a list of measured and predicted phases of these elements, in the same method. Most of those were relaxed by a learned potential and then loosely by DFT, which in a few left the potential's cell as it was.", "In our tests the cohesive energies of 22 transition metals missed by 0.4 eV per atom on average, and a compound carries its elements' errors in proportion.", "The states at the Fermi level are averaged over about 0.1 eV.", "The formation energy is relative to hcp Sc (ferromagnetic in r²SCAN, unlike the real metal; the moments lower that metal by about 40 meV per Sc atom), fcc Cu and rhombohedral Sb.", "Our list of phases has no other structure of this formula, so none was compared."], "values": {"formation_energy_eV_per_atom": -0.521, "energy_above_hull_meV_per_atom": 85, "cohesive_energy_eV_per_atom": 4.2, "band_gap_eV": 0.0, "states_at_fermi_level_per_eV_per_atom": 0.34, "unenhanced_sommerfeld_coefficient_mJ_per_K2_per_mol_of_atoms": 0.8, "density_g_per_cm3": 6.22, "volume_Å3_per_atom": 18.09, "magnetic_order": "none", "formation_energy_with_spin_orbit_eV_per_atom": -0.52, "band_gap_with_spin_orbit_eV": 0.0, "states_at_fermi_level_with_spin_orbit_per_eV_per_atom": 0.34, "dimensions_of_bonding": 3, "is_polar": false, "nearest_neighbours_Å": {"Cu–Cu": 2.39, "Cu–Sb": 2.7, "Sc–Cu": 2.79}, "neighbours": {"Sc": "6 Cu (4 at 2.79 and 2 at 2.80 Å), 4 Sb at 3.20 Å and 5 Sc (1 at 3.22 and 4 at 3.60 Å)", "Cu": "1 Cu at 2.39 Å, 2 Sb at 2.70 Å and 6 Sc (4 at 2.79 and 2 at 2.80 Å)", "Sb": "4 Cu at 2.70 Å and 8 Sc at 3.20 Å [distorted cuboctahedron]"}, "shortest_distances_of_other_pairs_Å": {"Sb–Sb": 3.88}, "lowest_mixture_of_other_formulas": [{"formula": "Sc2Cu7", "space_group": "C2/m", "share_of_atoms": 0.514, "formation_energy_eV_per_atom": -0.219, "structure_is_from": "our own calculations"}, {"formula": "Sc5Sb3", "space_group": "Pnma", "share_of_atoms": 0.343, "formation_energy_eV_per_atom": -0.973, "structure_is_from": "the Materials Project"}, {"formula": "ScSb", "space_group": "Fm-3m", "share_of_atoms": 0.143, "formation_energy_eV_per_atom": -1.121, "structure_is_from": "the Materials Project"}], "energy_above_that_mixture_meV_per_atom": 85}, "structure": {"cell": {"a": 6.828, "c": 3.88}, "sites": [["Sc", "4g", 0.1667, 0.6667, 0], ["Cu", "4h", 0.3761, 0.8761, 0.5], ["Sb", "2b", 0, 0, 0.5]], "relaxed_in": "r²SCAN", "before_relaxation": {"source": "a calculated one from the Alexandria database", "space_group": "P4/mbm", "cell": {"a": 6.894, "c": 3.882}, "sites": [["Sc", "4g", 0.1669, 0.6669, 0], ["Cu", "4h", 0.3759, 0.8759, 0.5], ["Sb", "2b", 0, 0, 0.5]]}}, "notes_on_the_results": {"notes": ["No lower state came from starting with parallel spins."]}, "run_times": {"relaxation_and_ground_state": ["The learned potential PET-MAD, first guess at the structure, which DFT may not use (10 atoms): 10 s on 4 vCPUs (AMD EPYC).", "r²SCAN single point, 5 runs (10 atoms): from 8 s to 14 s (both of those: 225 k-points, spin-polarised, light settings) on 4 vCPUs (AMD EPYC), summing to 54 s.", "r²SCAN relaxation, 2 runs (10 atoms): 8 s (216 k-points, 5 steps) and 9 s (450 k-points, 4 steps) on 16 vCPUs (AMD EPYC).", "r²SCAN single point with band energies (10 atoms, 224 k-points, bands at 138 k-points): 9 s on 16 vCPUs (AMD EPYC).", "r²SCAN single point with density of states (10 atoms, 108 k-points, 864-point k-mesh for the density of states): 20 s on 4 vCPUs (AMD EPYC).", "r²SCAN+SOC single point with density of states (10 atoms, 108 k-points, 864-point k-mesh for the density of states): 15 s on 16 vCPUs (AMD EPYC).", "Together these used 17 vCPU-minutes."]}}